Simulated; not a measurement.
{"formula": "CeMn2Si2", "space_group": "I4/mmm", "property": "surface energy and work function", "of": {"face": "(1 0 1)", "terminations": ["Ce, with Mn at 0.96 Å beneath it as cut", "Mn, with Si at 0.51 Å beneath it as cut"]}, "method": {"name": "r²SCAN on a slab", "program": "dft"}, "notes": ["The cut breaks 17.3 Ce–Mn (3.33 Å), 17.3 Ce–Si (3.17 Å), 8.6 Mn–Mn (2.92 Å) and 8.6 Mn–Si (2.49 Å) bonds per nm², for the two new faces together.", "The slab's two sides differ, so its energy and stress are their means, and any pair of numbers is in the order of the terminations.", "The slab is bare and stoichiometric. A learned potential (PET-OMat) chose its cut and starting positions, from which r²SCAN relaxed it, with its middle held.", "The remaining notes are on the crystal's structure and ground state.", "r²SCAN leaves the 4f electron of trivalent Ce at the Fermi level, which can make an insulator a metal. A partly filled 4f shell has several states in r²SCAN, and a calculation can end in one that is up to 0.1 eV per atom above the lowest.", "r²SCAN can give a metal moments that are too large, or that the real one lacks, and can choose the wrong order.", "r²SCAN's large moments on Mn made several metals' volumes over 5% too large in our tests."], "caution": "Some of these results are doubtful; see the notes after them.", "values": {"mean_surface_energy_J_per_m2": null, "work_function_eV": null}, "structure": {"cell": {"a": 4.134, "c": 10.425}, "sites": [["Ce", "2a", 0, 0, 0], ["Mn", "4d", 0, 0.5, 0.25], ["Si", "4e", 0, 0, 0.3827]], "relaxed_in": "r²SCAN", "starting_structure": "a calculated one from the Materials Project", "slab": {"atoms": 15, "thickness_A": 11.5, "surface_cell": {"a": 4.13, "b": 5.98, "gamma": 110.2}}}, "ground_state": {"method": "r²SCAN", "program": "dft", "energy_above_hull_meV_per_atom": 0, "magnetic_order": "ferrimagnetic", "kind_of_order_is_decided_in_this_method": false}, "notes_on_the_results": {"notes": ["Those differ slightly, which adds to the error of any difference between the runs, and can by itself fail a check.", "The slab, or the cell that it's set against, may not have kept the crystal's state of spins and orbitals. So its figures are unreliable, and none is given as a value.", "The remaining notes are on the crystal's structure and ground state.", "The magnetic order is undecided, since the lowest states are too close to rank with confidence."], "on_the_method": {"known_error": "None applies, since it gives no value."}}, "run_times": {"this_property": ["The learned potential PET-OMat, first guess at the structure, which DFT may not use (5 atoms): 10 s on 4 vCPUs (AMD EPYC).", "The learned potential PET-OMat, screening and relaxations of candidate slabs, 3 runs (at most 96 atoms): from 32 s (1 face) to 2.8 min (13 faces) on 16 vCPUs (AMD EPYC), summing to 4.3 min.", "r²SCAN relaxation in a fixed cell (10 atoms, 81 k-points, spin-polarised, cell with vacuum, 4 steps): 2.5 min on 16 vCPUs (AMD EPYC).", "r²SCAN relaxation in a fixed cell, 2 runs (spin-polarised, cell with vacuum, 5 steps): 19 min (15 atoms, 81 k-points) and 59 min (30 atoms, 36 k-points) on 32 vCPUs (AMD EPYC).", "r²SCAN single point, 2 runs (196 k-points, spin-polarised, cell with vacuum): 2.1 min (10 atoms) and 26 min (15 atoms) on 16 vCPUs (AMD EPYC).", "r²SCAN single point (30 atoms, 70 k-points, spin-polarised, cell with vacuum): 44 min on 32 vCPUs (AMD EPYC).", "r²SCAN single point, 5 runs (spin-polarised): from 51 s (5 atoms, 2,548 k-points) to 6.2 min (20 atoms, 98 k-points, cell with vacuum) on 16 vCPUs (AMD EPYC), summing to 13 min.", "r²SCAN relaxation in a fixed cell, with its SCF unconverged, 2 runs (spin-polarised, cell with vacuum): 6.1 min (15 atoms, 81 k-points) and 16 min (30 atoms, 36 k-points) on 16 vCPUs.", "r²SCAN single point, with its SCF unconverged, 2 runs (spin-polarised, cell with vacuum): 13 min (15 atoms, 196 k-points) and 23 min (30 atoms, 70 k-points) on 16 vCPUs (AMD EPYC).", "r²SCAN relaxation in a fixed cell (20 atoms, 45 k-points, spin-polarised, cell with vacuum, 8 steps): 8.1 min on 16 vCPUs (AMD EPYC).", "Together these used 95 vCPU-hours.", "These runs were for 4 cuts of its faces together."]}}